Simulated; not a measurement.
{"reaction": "SnH3Et → SnH3 + Et", "what": "Loss of Et from ethyltrihydridotin as a radical, in the gas", "ligands": {"Et": "ethyl"}, "about": "Each species is calculated as one uncharged molecule in vacuum, in its lowest form found, whatever its form in a real solid, liquid or vapour. Molecules are chosen to fill series, and some have never been made.", "series": ["Loss of Et from MH3Et as a radical, in the gas", "Loss of X from SnH3X as a radical, in the gas", "Loss of Et from SnEtZ3 as a radical, in the gas", "Loss of Et from SnEtₙH₄₋ₙ as a radical, in the gas"], "method": {"program": "The DFT code, in Gaussian basis sets, with all electrons and scalar relativity (X2C).", "structures": "Shapes, conformers and spins were searched with the learned potential OrbMol-v2. The lowest few of each spin were then relaxed in PBE0-D3(BJ), which also gave the harmonic vibrations. That used x2c-TZVPPall on C and H, and the energies' basis on other atoms.", "energies": "Single points on those structures, each with a search for lower electronic states, in x2c-TZVPPall (quadruple zeta from K on) with added diffuse functions, and with no counterpoise correction. Open shells are unrestricted, and so is a singlet where that lowers it. Each species has the spin that is lowest in ωB97M-V, which is the main method. ωB97M(2) is a double hybrid.", "CCSD(T)": "On restricted Hartree–Fock orbitals, in x2c-TZVPPall, plus MP2's change on going to x2c-QZVPPall with added diffuse functions. Hf to Hg instead have cc-pwCVTZ-PP and cc-pwCVQZ-PP, with core potentials. The valence is correlated, with any shells just under it, and the rest is frozen. It isn't extrapolated to a complete basis.", "thermal_terms": "An ideal gas at 1 bar, of rigid rotors with PBE0-D3(BJ)'s unscaled harmonic vibrations. The entropy of modes under about 100 cm⁻¹ is damped by Grimme's formula. Only one conformer counts, so entropies and free energies of floppy molecules are rough. All the methods share these terms, and the spin–orbit shift.", "charges_and_bond_orders": "Intrinsic charges and spin populations come from the DFT code's own form of intrinsic atomic orbitals, and bond orders are Wiberg–Mayer indices in similar orbitals.", "spin_orbit_coupling": "Its shift is that of self-consistent two-component PBE0, in a triple-zeta basis with spin–orbit core potentials on heavy atoms. A light degenerate radical has its first-order lowering instead, and a free F, Cl or Br atom has its hydride's shift plus that lowering (an atom's from the DFT code's built-in PBE atom)."}, "check_against_measurements": "On 36 measured main-group bond enthalpies (nearly all to H, halogens or alkyls, and none of them to Ga or In), ωB97M-V is off by a mean of 10 kJ/mol (3.1%), and passes the marks that were set beforehand. Its changes between like molecules are 18% off, and 40 of the 40 clear ones have the right sign. The other methods' mean errors are PBE0-D3(BJ) 4.7% on 39, r²SCAN-D4 5.4% on 39, ωB97M(2) 3.3%, CCSD(T) 3.3% on 38. Cases that the two ωB97M functionals were probably fitted to don't count for those.", "check_of_the_search": "Of 139 random reactions that were searched again, with 2.5 times the effort and other random starts, 0 of 263 species and 2 of 32 saddles came out over 4 kJ/mol lower. The largest fall in a barrier was 41 kJ/mol (13%). The reaction enthalpies moved by a mean of 0.1 kJ/mol (0.04%). That leaves out 1 whose repeat hadn't ended.", "products_less_reactants": {"enthalpy_at_298_K_kJ_per_mol": {"ωB97M-V": 267.8, "PBE0-D3(BJ)": 258.9, "r²SCAN-D4": 240.7, "ωB97M(2)": 274.8, "CCSD(T)": 271.9}, "agreement": "The 5 values agree on its sign. They span 34 kJ/mol, or 13% of ωB97M-V's.", "its_parts_kJ_per_mol": {"ωB97M-V electronic energy": 283.5, "spin–orbit shift": -0.3, "PBE0-D3(BJ) zero-point energy": -20.8, "heating to 298 K": 5.3}, "PBE0-D3(BJ)_entropy_at_298_K_J_per_mol_K": 171, "ωB97M-V_Gibbs_energy_at_1_bar_kJ_per_mol": {"298 K": 217, "500 K": 182, "700 K": 147}, "D3(BJ)_dispersion's_part_of_PBE0's_value_kJ_per_mol": 7.6}, "the_broken_bond_in_PBE0-D3(BJ)": {"ligand": "Et", "distances_Å": {"Sn–C": 2.151}, "bond_order": 0.91, "relaxed_force_constant_N_per_m": 208, "ligand's_intrinsic_charge_e": -0.24, "ligand's_Bader_charge_e": -0.34, "electronic_energy_to_part_the_unrelaxed_fragments_kJ_per_mol": 306, "their_relaxation_afterwards_kJ_per_mol": {"the rest": 0, "the ligand": -31}}, "ceilings_on_the_rate": {"method": "A rough ceiling, as no path was searched: the equilibrium constant, times the rate at which the two products would rejoin if every collision of hard spheres 5 Å across did so, and at most kT/h. A barrier to rejoining, a change of spin or the need to line up makes the real rate lower, perhaps by powers of ten. It's the forward rate alone, in the high-pressure limit, so a small molecule at a reactor's pressure can be far slower, and a surface far faster. The rates aren't checked against measurements, and an error of 10 kJ/mol changes one 8-fold at 300 °C. The methods share their entropies, whose error can be tenfold too, and isn't in the spread.", "200 °C": {"log10_of_the_rate_per_s": {"ωB97M-V": -10.7, "PBE0-D3(BJ)": -9.7, "r²SCAN-D4": -7.7, "ωB97M(2)": -11.5, "CCSD(T)": -11.2}, "spread_across_methods_in_powers_of_ten": 3.8, "in_ωB97M-V": {"set_by": "the products' parting", "ΔH_kJ_per_mol": 268, "log10_of_the_prefactor_of_exp(−ΔH/RT)_per_s": 18.9}}, "300 °C": {"log10_of_the_rate_per_s": {"ωB97M-V": -5.6, "PBE0-D3(BJ)": -4.8, "r²SCAN-D4": -3.1, "ωB97M(2)": -6.2, "CCSD(T)": -5.9}, "spread_across_methods_in_powers_of_ten": 3.1, "in_ωB97M-V": {"set_by": "the products' parting", "ΔH_kJ_per_mol": 267, "log10_of_the_prefactor_of_exp(−ΔH/RT)_per_s": 18.8}}, "400 °C": {"log10_of_the_rate_per_s": {"ωB97M-V": -2.0, "PBE0-D3(BJ)": -1.3, "r²SCAN-D4": 0.1, "ωB97M(2)": -2.5, "CCSD(T)": -2.3}, "spread_across_methods_in_powers_of_ten": 2.6, "in_ωB97M-V": {"set_by": "the products' parting", "ΔH_kJ_per_mol": 266, "log10_of_the_prefactor_of_exp(−ΔH/RT)_per_s": 18.7}}}, "species": [{"species": "SnH3Et", "name": "ethyltrihydridotin", "formula": "C2H8Sn", "spin": "singlet", "starts_relaxed": {"by the learned potential": 16, "by DFT, until clearly higher": 2}, "in_PBE0-D3(BJ)": {"bonds_to_the_centre": [{"ligand": "H", "count": 3, "distances_Å": {"Sn–H": 1.713}, "bond_order": 0.95, "relaxed_force_constant_N_per_m": 215, "ligand's_intrinsic_charge_e": -0.15}, {"ligand": "Et", "count": 1, "distances_Å": {"Sn–C": 2.151}, "bond_order": 0.91, "relaxed_force_constant_N_per_m": 208, "ligand's_intrinsic_charge_e": -0.24}], "angles_degrees": {"C–Sn–H": [110, 111], "H–Sn–H": [109]}, "centre's_charge_e": {"intrinsic": 0.68, "Bader": 1.42}, "dipole_moment_D": 0.97, "highest_filled_level_eV": -7.82, "orbital_gap_eV": 7.56, "zero_point_energy_kJ_per_mol": 222.7, "entropy_at_298_K_J_per_mol_K": 325, "strongest_harmonic_infrared_bands_[cm⁻¹,km/mol]": [[686, 203], [694, 60], [726, 70], [1925, 489], [3036, 38]], "atoms_Å": "Sn 0.000 0.000 0.000; H -1.431 -0.792 0.509; H 1.352 -0.807 0.671; H 0.090 -0.087 -1.708; C -1.224 2.828 0.002; C -0.060 2.061 0.612; H -1.235 3.870 0.335; H -1.173 2.836 -1.089; H -2.185 2.389 0.278; H -0.110 2.073 1.703; H 0.896 2.511 0.335"}}, {"species": "SnH3", "name": "tin trihydride", "formula": "H3Sn", "spin": "doublet", "⟨S²⟩_in_ωB97M-V": 0.751, "starts_relaxed": {"by the learned potential": 16, "by DFT, until clearly higher": 3}, "in_PBE0-D3(BJ)": {"bonds_to_the_centre": [{"ligand": "H", "count": 3, "distances_Å": {"Sn–H": 1.716}, "bond_order": 0.96, "relaxed_force_constant_N_per_m": 209, "ligand's_intrinsic_charge_e": -0.13}], "angles_degrees": {"H–Sn–H": [110]}, "centre's_charge_e": {"intrinsic": 0.38, "Bader": 1.01}, "centre's_intrinsic_spin_population": 0.93, "dipole_moment_D": 0.27, "highest_filled_level_eV": -6.13, "orbital_gap_eV": 3.09, "zero_point_energy_kJ_per_mol": 46.1, "entropy_at_298_K_J_per_mol_K": 240, "strongest_harmonic_infrared_bands_[cm⁻¹,km/mol]": [[632, 93], [697, 132], [1870, 29], [1907, 440]], "atoms_Å": "Sn 0.000 0.000 0.000; H 1.246 -0.914 -0.747; H 0.474 1.646 0.113; H -0.314 -0.622 1.568"}}, {"species": "Et", "name": "ethyl radical", "formula": "C2H5", "smiles": "[CH2]C", "spin": "doublet", "⟨S²⟩_in_ωB97M-V": 0.753}], "run_times": ["search over shapes, conformers and spins, with the learned potential OrbMol-v2, 3 runs (4 to 11 atoms): 14 to 33 s each on 4 vCPUs (AMD EPYC, Intel Xeon).", "PBE0-D3(BJ) relaxations and vibrations, in the DFT code, 3 runs (4 to 11 atoms): 20 to 149 s each on 4 vCPUs (AMD EPYC).", "single points in four functionals, with PBE0's charges and bond orders, in the DFT code, 3 runs (4 to 11 atoms): 15 to 103 s each on 4 vCPUs (AMD EPYC).", "PBE0 single points without and with spin–orbit coupling, in the DFT code, 3 runs (4 to 11 atoms): 5 to 10 s each on 4 vCPUs (AMD EPYC).", "CCSD(T) in a triple-zeta basis, and MP2 in a quadruple-zeta one, in the DFT code (11 atoms): 38 s on 8 vCPUs (AMD EPYC).", "CCSD(T) in a triple-zeta basis, and MP2 in a quadruple-zeta one, in the DFT code, 2 runs (4 to 7 atoms): 9 to 10 s each on 4 vCPUs (AMD EPYC).", "PBE0-D3(BJ) single points of the two unrelaxed fragments, in the DFT code (4 atoms): 5 s on 4 vCPUs (AMD EPYC)."]}